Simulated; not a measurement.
{"formula": "Cr3Ge", "space_group": "Pm-3n", "property": "dilute substitutional solute", "of": {"solute": "Ga"}, "method": {"name": "r²SCAN supercell, relaxed in a fixed cell and corrected for its strain", "program": "our DFT code", "known_error": "In pure non-magnetic metals, plain r²SCAN missed 22 measured heats of solution by 0.13 eV on average and up to 0.5, 32 changes of volume by 0.6 Å³ and up to 3.8, with transition metals' the worst, and 18 bindings with a vacancy by 0.07 eV and up to 0.2, and all three heats at saturation were 0.3 to 0.7 eV too high; no compound was checked; no magnet was checked in this functional."}, "notes": ["One atom of Ga took the place of one of Ge or Cr in an antiferromagnetic supercell of 64 atoms that repeats every 9.4 Å, and the atoms were relaxed in the fixed cell. Each of two unlike sites was calculated.", "The remaining notes are on the crystal's structure and ground state.", "r²SCAN puts the magnetic metals Cr, Fe and Co too low in energy beside many of their compounds, so one that has been made can seem unstable, most of all where that element is among its competing phases.", "r²SCAN can give a metal moments that are too large, or that the real one lacks, and can choose the wrong order."], "caution": "The crystal's structure or ground state is in some doubt; see the notes after the results.", "structure": {"cell": {"a": 4.676}, "sites": [["Cr", "6c", 0.25, 0, 0.5], ["Ge", "2a", 0, 0, 0]], "relaxed_in": "r²SCAN", "starting_structure": "a calculated one from the Materials Project"}, "values": {"replaces": "Ge", "heat_of_solution_from_its_element_eV": -0.05, "chemical_potential_of_the_replaced_atom_for_that_heat_from_its_element_eV": -0.03, "heat_of_solution_at_saturation_eV": 0.37, "change_of_volume_Å3_per_solute_atom": 3.4}, "ground_state": {"method": "r²SCAN", "program": "our DFT code", "energy_above_hull_meV_per_atom": 37, "magnetic_order": "antiferromagnetic"}, "repeats": [{"of": "a solute", "report": ["Ga as a solute, by VASP in r²SCAN, with the atoms where our DFT code left them, and our DFT code's values in brackets: its heat of solution is −0.06 eV (−0.05), its heat at saturation is 0.35 eV (0.37) and it changes the volume by 2.9 Å³ (3.4).", "Only the sites that gave those values were repeated. The repeat keeps the first calculation's atoms and supercell, so it doesn't show whether a lower form was missed, or test the supercell's size. It takes the first calculation's corrections for finer k-points and for the cell's swelling, its bulk modulus, and its chemical potentials as counted from the elements."], "run_times": {"this_calculation": ["Our DFT code, r²SCAN single point (8 atoms, 6×6×6 k-mesh, spin-polarised): 12 s on 4 vCPUs (AMD EPYC)."]}}], "notes_on_the_results": {"notes": ["Its heat of solution on Ge is −0.05 eV, counted from α-Ga (space group Cmce), so dissolving it gives off heat. By these energies the host lies above a mixture of other phases, and so can't grow in equilibrium. The conditions that those would set stand in for its growth, with a chemical potential, counted from the element at 0 K, of −0.03 eV for Ge. The heat would be 0.84 eV on Cr. At saturation the heat on Ge is 0.37 eV, with chemical potentials, counted from the elements at 0 K, of −0.42 eV for Ga and −0.03 eV for Ge, in equilibrium with solid Cr₅Ge₃ from the Materials Project and solid Cr₅GaGe₂ from our own calculations. That heat depends on how stable solid Cr₅GaGe₂ really is, for which only a predicted structure was used. The higher the heat at saturation, the less dissolves. The host lies 37 meV per atom above its competing phases of other formulas, and is taken as level with them for the chemical potentials, which is a convention: setting them by the host and some of those phases could move a heat by many times that much.", "With the Ga on Ge, relaxing moves the nearest atoms: 12 Cr by 0.01 Å outwards. The Ga stays on the site, and as nearest neighbours has 12 Cr at 2.60 to 2.64 Å. By the cell's stress and the host's bulk modulus, each atom of Ga would swell the crystal by 3.4 Å³, or 27% of a mean atom's volume. The Ga has next to no moment.", "On Cr the Ga would change the volume by +11.0 Å³, and has 6 Cr at 2.41 to 2.87 Å and 4 Ge at 2.66 to 2.68 Å.", "No site between the atoms was calculated. Each cell was relaxed again after the Ga had been pushed 0.3 Å off its place, so that no symmetry could hold it. That gained no more than 0.02 eV. A lower form may still have been missed. Zero-point motion and the entropy of vibrations are left out.", "The remaining notes are on the crystal's structure and ground state.", "In its magnetic order, a distortion strains the crystal by up to 0.8% and shifts atoms by up to 0.01 Å, which is averaged out in the structure that is given."]}, "run_times": {"this_property": ["Our DFT code, r²SCAN single point (8 atoms, 1,568 k-points, spin-polarised): 25 s on 16 vCPUs (AMD EPYC).", "Our DFT code, r²SCAN single point, 4 runs (spin-polarised): from 20 s (8 atoms, 1,568 k-points) to 9.4 min (64 atoms, 196 k-points) on 16 vCPUs (AMD EPYC), summing to 15 min.", "Our DFT code, r²SCAN relaxation in a fixed cell, 6 runs (64 atoms, 3×3×3 k-mesh, spin-polarised): from 76 s (3 steps) to 4.5 min (5 steps) on 16 vCPUs (AMD EPYC), summing to 17 min.", "Its runs, timed or not, include those on the perfect crystal, but not any shared ones behind its elements' energies and its competing phases."]}}